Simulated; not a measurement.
{"formula": "BeS", "space_group": "F-43m", "property": "band gap", "method": {"name": "HSE06, without phonons or spin–orbit coupling, but for the values that name the coupling", "program": "dft"}, "notes": ["HSE06's band edges were sought on its k-mesh, at points where the ground state's bands lie at or near their edges, and where its own levels pointed to a narrower gap. So a place that symmetry doesn't fix is usually taken from those bands, and is only rough.", "Coordinates of k are in the reciprocal axes of the conventional cell."], "values": {"band_gap_eV": 4.09, "gap_type": "indirect", "valence_top_at": "Γ", "conduction_bottom_at": "X", "least_direct_gap_eV": 6.79, "least_direct_gap_at": "near k = (0.09, 0.03, 0)", "band_gap_with_spin_orbit_eV": 4.06}, "measured": ["Measured: band gap 5.5 eV."], "structure": {"cell": {"a": 4.869}, "sites": [["Be", "4a", 0, 0, 0], ["S", "4c", 0.25, 0.25, 0.25]], "relaxed_in": "r²SCAN", "starting_structure": "a measured one from the Crystallography Open Database"}, "ground_state": {"method": "r²SCAN", "program": "dft", "energy_above_hull_meV_per_atom": 0, "band_gap_eV": 3.59, "magnetic_order": "none"}, "notes_on_the_results": {"notes": ["The gap with spin–orbit coupling is HSE06's, less the 0.03 eV that the coupling takes from the gap in r²SCAN on this structure."], "on_the_method": {"known_error": "In our tests on crystals other than halides to which it gave 4 to 6 eV, HSE06 missed 14 measured band gaps by 0.4 eV on average, nearly always too narrow, and 28 edges of absorption by as much, either way."}}, "run_times": {"this_property": ["HSE06 single point with band energies (2 atoms, 6×6×6 k-mesh, bands at 2 k-points): 3 s on 16 vCPUs (Intel Xeon).", "r²SCAN+SOC single point with band energies (2 atoms, 7×7×7 k-mesh, with a search for the band edges): 6 s on 4 vCPUs (Intel Xeon).", "Together these used 72 vCPU-seconds.", "Of these, the runs added for a study of the band edges with spin–orbit coupling used 24 vCPU-seconds."]}}